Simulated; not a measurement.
{"formula": "Li2O", "space_group": "Pnma", "property": "phonon spectrum", "method": {"name": "harmonic phonons by finite displacements in r²SCAN", "program": "The DFT code for the forces and phonopy 4.13 for the interpolation, with our own scripts for the force constants and sums", "known_error": "In our tests of r²SCAN on insulators without moments, the highest optical frequency at Γ, without any longitudinal shift, was typically 1.3% from the measured one (91 crystals) and the entropy at 298 K 1.2% (62), with nine in ten within about 6 and 4%, but one soft polar mode was 30% too low."}, "notes": ["The force constants are from frozen waves at 9 distinct wavevectors, on a superlattice that is at least 11 Å across.", "The LO–TO splitting is from Born charges and ε∞ found by perturbation theory with r²SCAN.", "The optical frequencies at Γ are without the shift of the longitudinal modes.", "The sums over the modes are given whether or not the crystal survives to each temperature, and leave out anharmonicity and thermal expansion.", "An instability between the calculated wavevectors could be missed, as could a weak one to a uniform strain.", "The Debye temperature is that of a Debye spectrum with the same mean frequency, and can lie far from the usual one, which rests on the sound waves.", "The dispersion's lines are in the reciprocal axes of the conventional cell, and run from Γ up to the wave that doubles the primitive cell. A point with * is interpolated, which is least sure for the lowest branches, and can make a real mode imaginary. At ζ = 0 the longitudinal modes have their shift for that direction.", "Wavevectors q are in the reciprocal axes of the conventional cell.", "The remaining notes are on the crystal's structure and ground state.", "The gap in r²SCAN is typically 20 to 30% too narrow, by our tests."], "values": {"has_imaginary_modes": false, "highest_frequency_cm-1": 747, "optical_frequencies_at_gamma_cm-1": [159, 189, 205, 206, 259, 263, 295, 309, 316, 361, 376, 380, 382, 388, 397, 406, 419, 436, 441, 453, 502, 514, 533, 543, 565, 571, 581, 586, 605, 622, 665, 672, 687], "highest_longitudinal_frequency_at_gamma_cm-1": 747, "frequencies_at_zone_boundary_cm-1": {"q = (0, 0, 1/2)": [91, 91, 140, 140, 181, 181, 261, 261, 294, 294, 340, 340, 348, 348, 350, 350, 397, 397, 422, 422, 450, 450, 505, 505, 519, 519, 565, 565, 589, 589, 599, 599, 660, 660, 731, 731], "q = (1/2, 0, 0)": [128, 128, 170, 170, 223, 223, 242, 242, 292, 292, 297, 297, 314, 314, 341, 341, 383, 383, 398, 398, 460, 460, 528, 528, 537, 537, 579, 579, 583, 583, 599, 599, 690, 690, 712, 712], "q = (1/2, 1/2, 1/2)": [167, 167, 167, 167, 276, 276, 276, 276, 321, 321, 321, 321, 346, 346, 346, 346, 430, 430, 430, 430, 465, 465, 465, 465, 514, 514, 514, 514, 608, 608, 608, 608, 712, 712, 712, 712], "q = (1/2, 0, 1/2)": [169, 169, 208, 208, 219, 219, 225, 225, 282, 282, 297, 297, 342, 342, 351, 351, 384, 384, 407, 407, 429, 429, 483, 483, 534, 534, 579, 579, 589, 589, 600, 600, 706, 706, 709, 709], "q = (0, 1/2, 1/2)": [170, 170, 179, 179, 257, 257, 275, 275, 290, 290, 319, 319, 362, 362, 397, 397, 414, 414, 442, 442, 468, 468, 486, 486, 499, 499, 543, 543, 592, 592, 604, 604, 677, 677, 722, 722], "q = (0, 1/2, 0)": [190, 190, 194, 194, 219, 219, 292, 292, 315, 315, 328, 328, 375, 375, 379, 379, 405, 405, 441, 441, 464, 464, 487, 487, 497, 497, 511, 511, 616, 616, 640, 640, 671, 671, 693, 693], "q = (1/2, 1/2, 0)": [194, 194, 194, 194, 268, 268, 268, 268, 296, 296, 296, 296, 378, 378, 378, 378, 418, 418, 418, 418, 474, 474, 474, 474, 506, 506, 506, 506, 608, 608, 608, 608, 711, 711, 711, 711]}, "dispersion_cm-1": {"(ζ, 0, 0)": {"ζ = 0": [0, 0, 0, 159, 205, 206, 245, 259, 263, 295, 309, 316, 361, 376, 380, 382, 388, 406, 419, 427, 441, 453, 500, 502, 533, 543, 565, 571, 581, 586, 605, 622, 665, 672, 687, 731], "ζ = 1/4*": [74, 91, 151, 176, 181, 211, 235, 255, 260, 292, 305, 317, 343, 346, 357, 382, 383, 384, 402, 430, 446, 450, 512, 524, 533, 550, 555, 573, 582, 595, 598, 611, 675, 687, 692, 726], "ζ = 1/2": [128, 128, 170, 170, 223, 223, 242, 242, 292, 292, 297, 297, 314, 314, 341, 341, 383, 383, 398, 398, 460, 460, 528, 528, 537, 537, 579, 579, 583, 583, 599, 599, 690, 690, 712, 712]}, "(0, ζ, 0)": {"ζ = 0": [0, 0, 0, 159, 189, 205, 206, 259, 263, 309, 316, 361, 376, 380, 382, 388, 397, 406, 419, 436, 441, 453, 461, 502, 514, 543, 565, 571, 581, 586, 605, 622, 665, 672, 687, 729], "ζ = 1/4*": [107, 138, 181, 191, 200, 211, 248, 262, 280, 307, 348, 377, 384, 391, 393, 397, 400, 405, 407, 427, 446, 453, 468, 477, 478, 519, 542, 575, 585, 611, 619, 621, 665, 672, 697, 714], "ζ = 1/2": [190, 190, 194, 194, 219, 219, 292, 292, 315, 315, 328, 328, 375, 375, 379, 379, 405, 405, 441, 441, 464, 464, 487, 487, 497, 497, 511, 511, 616, 616, 640, 640, 671, 671, 693, 693]}, "(0, 0, ζ)": {"ζ = 0": [0, 0, 0, 159, 189, 206, 238, 259, 263, 295, 309, 316, 361, 380, 382, 388, 397, 403, 406, 419, 436, 453, 502, 514, 533, 543, 565, 565, 571, 581, 605, 622, 664, 665, 687, 747], "ζ = 1/4*": [42, 70, 115, 138, 192, 197, 240, 253, 267, 314, 316, 325, 364, 371, 372, 374, 383, 396, 401, 432, 447, 450, 507, 508, 527, 529, 566, 566, 577, 586, 601, 614, 656, 664, 708, 743], "ζ = 1/2": [91, 91, 140, 140, 181, 181, 261, 261, 294, 294, 340, 340, 348, 348, 350, 350, 397, 397, 422, 422, 450, 450, 505, 505, 519, 519, 565, 565, 589, 589, 599, 599, 660, 660, 731, 731]}}, "density_of_states": {"bin_width_cm-1": 40, "percent_of_modes": [0, 0, 1, 3, 7, 5, 7, 8, 8, 8, 10, 8, 6, 6, 6, 6, 2, 7, 2]}, "mean_frequency_cm-1": 422, "mean_frequency_by_element_cm-1": {"Li": 448, "O": 370}, "debye_temperature_of_the_mean_frequency_K": 809, "widest_gap_cm-1": 0, "zero_point_energy_meV_per_atom": 78.4, "vibrational_free_energy_meV_per_atom": {"50 K": 78, "100 K": 78, "200 K": 73, "298 K": 62, "600 K": -5, "1000 K": -148}, "vibrational_entropy_J_per_K_mol_atoms": {"50 K": 0.3, "100 K": 1.8, "200 K": 7.6, "298 K": 13.7, "600 K": 28.1, "1000 K": 40.1}, "isochoric_heat_capacity_J_per_K_mol_atoms": {"50 K": 0.8, "100 K": 4.5, "200 K": 12.7, "298 K": 17.6, "600 K": 22.7, "1000 K": 24.1}, "isochoric_specific_heat_at_298_K_J_per_g_K": 1.77, "mean_on_site_force_constant_N_per_m": {"Li": 94, "O": 146}, "rms_displacement_along_one_axis_at_298_K_Å": {"Li": 0.112, "O": 0.083}, "rms_displacement_along_one_axis_at_0_K_Å": {"Li": 0.082, "O": 0.058}, "rms_displacement_by_axis_at_298_K_Å": {"Li": {"a": 0.11, "b": 0.115, "c": 0.111}, "O": {"a": 0.08, "b": 0.085, "c": 0.085}}}, "measured": ["Measured on Li2O (Fm-3m): heat capacity 54.09 J/(mol K), or 18.03 J/(K·mol of atoms) (298.15 K, evaluated compilation).", "Measured on Li2O (Fm-3m): heat capacity 54.1 J/(mol K), or 18.03 J/(K·mol of atoms) (298 K).", "Measured on Li2O (antifluorite, Fm-3m): highest zone-centre phonon 520 cm⁻¹ (powder, Raman spectroscopy).", "Measured on Li2O (cubic, Fm-3m): standard entropy 38 J/(mol K), or 12.7 J/(K·mol of atoms).", "Measured on Li2O (Fm-3m): standard entropy 37.57 J/(mol K) (298 K).", "Measured on Li2O (Fm-3m): standard entropy 37.57 J/(mol K), or 12.52 J/(K·mol of atoms) (298 K)."], "structure": {"cell": {"a": 5.054, "b": 3.089, "c": 5.813}, "sites": [["Li", "4c", 0.011, 0.25, 0.159], ["Li", "4c", 0.141, 0.25, 0.5799], ["O", "4c", 0.2541, 0.25, 0.9005]], "relaxed_in": "r²SCAN", "starting_structure": "a calculated one from the Materials Cloud three-dimensional crystals database, as copied in the data set Massive Atomic Diversity"}, "ground_state": {"method": "r²SCAN", "program": "dft", "energy_above_hull_meV_per_atom": 89, "magnetic_order": "none"}, "notes_on_the_results": {"notes": ["The zone's boundary is listed only where a wave doubles the cell. The softest mode there has 52% of its kinetic energy on O and 48% on Li, and moves the atoms mostly along b. Li moves furthest.", "The spectrum has no gap wider than 6 cm⁻¹.", "The remaining notes are on the crystal's structure and ground state.", "The crystal lies 89 meV per atom above another structure of this formula, a measured one (COD 4121514) in space group Fm-3m."]}, "run_times": {"this_property": ["r²SCAN single point, 51 runs: from 6 s (12 atoms, 128 k-points) to 19 s (24 atoms, 64 k-points) on 4 vCPUs (AMD EPYC), summing to 10 min.", "r²SCAN single point, 18 runs (48 atoms, 32 k-points): 8 to 13 s each on 16 vCPUs (AMD EPYC), summing to 2.9 min.", "r²SCAN DFPT permittivity and Born charges with their ground state (12 atoms, 108 k-points, further k-points of its own for the field's response): 3 s on 16 vCPUs (AMD EPYC).", "phonopy, phonon spectrum and thermal properties from given force constants (12 atoms): 3 s on 4 vCPUs (AMD EPYC).", "phonopy, phonon density of states from given force constants (12 atoms): 3 s on 4 vCPUs (AMD EPYC).", "phonopy, phonon dispersion from given force constants (12 atoms): 2 s on 4 vCPUs (AMD EPYC).", "Together these used 89 vCPU-minutes."]}}